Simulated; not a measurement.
{"formula": "LaTa2N4", "space_group": "Cmcm", "property": "orbital make-up of the electronic states", "method": {"name": "r²SCAN, with Löwdin's projections of the states", "program": "our DFT code", "known_error": "In our tests on 61 crystals, our DFT code and VASP agreed within 0.05 eV on a centre and 1 point on a share nine times in ten, but another choice of orbitals often changes a share by 10 to 60% of itself, and typically moves a centre by 0.1 eV, or by 0.3 for an early metal's d and 0.7 for a metal's p."}, "notes": ["Our DFT code projects the states on free atoms' orbitals, made orthogonal by Löwdin's method, and our own script averages over energy, so counts and shares are approximate.", "A shell's centre is the mean energy of the middle 80% of its filled states, over all its element's atoms, and its marks are the means around their 10% and 90% points. Its count includes its share of the bonds, so a formally empty shell has one too.", "What a shell has below the lowest energy that is counted, as in the 2s bands of N, O and F, is left out, so its count can be short.", "Energies are from the Fermi level, and states are counted down to −12 eV. A shell may have gaps between its marks, so its centre is a mean and needn't be a level. Weight in a distant band can pull a mark far out, and the centre too.", "Densities of states are of both spins, and are converged to about 5%, except beside narrow peaks and in dips. Those at the Fermi level are averaged over about 0.1 eV, so beside a steep edge they take in its tail.", "The rest of the states lies in shells that aren't named, such as most elements' outer s, or in no orbital, as between the atoms. Most metals' empty p shells aren't projected on, so their neighbours' counts and shares take in part of that weight.", "The d shell of La is wide enough to take in part of the neighbours' states, so its weight in the filled states and at the Fermi level can be too high.", "The f shell of La is empty in the free atom, so its count is mixed in from other states, and its weight in the filled states and at the Fermi level depends much on the projection.", "These states are calculated without spin–orbit coupling, which would split Ta 5d."], "structure": {"cell": {"a": 3.192, "b": 10.326, "c": 10.561}, "sites": [["La", "4c", 0, 0.1163, 0.25], ["Ta", "8f", 0, 0.3707, 0.0651], ["N", "4a", 0, 0, 0], ["N", "4c", 0, 0.4264, 0.25], ["N", "8f", 0, 0.2632, 0.6053]], "relaxed_in": "r²SCAN", "starting_structure": "a calculated one from the Alexandria database"}, "values": {"filled_shells": {"La 5d": {"electrons_per_atom": 1.4, "centre_eV": -4.38, "lower_mark_eV": -6.4, "upper_mark_eV": -2.3}, "La 4f": {"electrons_per_atom": 0.3, "centre_eV": -3.11, "lower_mark_eV": -5.5, "upper_mark_eV": -0.8}, "Ta 5d": {"electrons_per_atom": 2.7, "centre_eV": -4.91, "lower_mark_eV": -6.7, "upper_mark_eV": -1.7}, "N 2p": {"electrons_per_atom": 4.1, "centre_eV": -4.39, "lower_mark_eV": -6.6, "upper_mark_eV": -2.3}}, "states_at_the_fermi_level_per_eV_per_atom": 0.18, "mean_states_per_eV_per_atom_in_ranges_from_the_fermi_level": {"−1.5 to 0 eV": 0.087, "−0.3 to 0 eV": 0.15, "0 to 0.3 eV": 0.19, "0 to 1.5 eV": 0.33}, "shares_at_the_fermi_level_percent": {"Ta 5d": 64, "N 2p": 22, "La 4f": 6, "La 5d": 4, "the rest": 4}, "states_at_the_fermi_level_per_eV_per_atom_of_its_element": {"La 5d": 0.055, "La 4f": 0.075, "Ta 5d": 0.41, "N 2p": 0.072}}, "ground_state": {"method": "r²SCAN", "program": "our DFT code", "energy_above_hull_meV_per_atom": 4, "magnetic_order": "none"}, "notes_on_the_results": {"notes": ["Within 1.5 eV of the Fermi level the density of states, per eV and atom and averaged over about 0.1 eV, is highest (0.59) at +1.10 eV. Within 1.5 eV of the Fermi level it is lowest (0.053) at −1.40 eV."]}, "run_times": {"this_property": ["Our DFT code, r²SCAN single point with density of states (14 atoms, 576 k-points, 3,087-point k-mesh for the density of states): 49 s on 16 vCPUs (AMD EPYC)."]}}